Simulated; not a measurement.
{"formula": "Re4Ge7", "space_group": "P-4c2", "property": "effective masses", "method": {"name": "r²SCAN without spin–orbit coupling or phonons, as the bare bands' conductivity masses, averaged over each edge's carriers at 300 K", "program": "The DFT code and BoltzTraP2 26.3.1", "known_error": "In our tests against HSE06 with spin–orbit coupling, r²SCAN's mean masses were 8% off for the electrons of 12 semiconductors and 13% off for the holes of nine, which were mostly too light."}, "notes": ["A carrier's mass is the harmonic mean over directions.", "The distance to the next band is the least at one k-point, among the states within 0.1 eV of the edge.", "Spin–orbit coupling on its heavy atoms can change the masses markedly.", "The remaining notes are on the crystal's structure and ground state.", "A real form can lie above another if it is made at high pressure or temperature. DFT can also misrank two forms, as r²SCAN puts rutile above anatase, and hcp Co above bcc.", "In an intermetallic compound, boride, carbide or silicide of a transition metal, the gap in r²SCAN can be too wide as well as too narrow."], "caution": "The crystal's structure or ground state is in some doubt; see the notes after the results.", "structure": {"cell": {"a": 5.948, "c": 18.945}, "sites": [["Re", "2a", 0, 0, 0.25], ["Re", "2c", 0, 0, 0], ["Re", "4h", 0.5, 0.5, 0.1301], ["Re", "4i", 0, 0.5, 0.0645], ["Re", "4i", 0, 0.5, 0.3055], ["Ge", "4e", 0.3393, 0.3393, 0.25], ["Ge", "8j", 0.1494, 0.2025, 0.3872], ["Ge", "8j", 0.1521, 0.3234, 0.6823], ["Ge", "8j", 0.2358, 0.3463, 0.9625]], "relaxed_in": "r²SCAN", "starting_structure": "a calculated one from the Materials Project"}, "values": {"electron_mass_mₑ": 1.7, "electron_masses_by_direction_mₑ": {"in the ab plane": 1.3, "along c": 4.2}, "electron_density_of_states_mass_mₑ": 4.2, "effective_density_of_conduction_states_at_300_K_per_cm3": 2.2e+20, "conduction_bottom_at": "Γ", "distance_to_the_next_conduction_band_eV": 0.0, "hole_mass_mₑ": 1.1, "hole_masses_by_direction_mₑ": {"in the ab plane": 0.78, "along c": 4.9}, "hole_density_of_states_mass_mₑ": 1.3, "effective_density_of_valence_states_at_300_K_per_cm3": 3.6e+19, "valence_top_at": "Γ", "distance_to_the_next_valence_band_eV": 0.0}, "ground_state": {"method": "r²SCAN", "program": "dft", "energy_above_hull_meV_per_atom": 70, "magnetic_order": "none"}, "notes_on_the_results": {"notes": ["The remaining notes are on the crystal's structure and ground state.", "Another structure of this formula, one built by analogy with a form of Re₄Si₇, in space group C2/m, lies 41 meV per atom below the crystal."]}, "run_times": {"this_property": ["r²SCAN single point with band energies, 6 runs (44 atoms, 32 k-points): from 55 s (bands at 18 k-points) to 12 min (bands at 320 k-points) on 16 vCPUs, summing to 30 min.", "BoltzTraP2, band interpolation and Boltzmann transport (44 atoms, 17 bands, 408 irreducible k-points): 9 s on 4 vCPUs (AMD EPYC).", "Together these used 8.1 vCPU-hours."]}}